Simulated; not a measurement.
{"formula": "Y3SnSe2", "space_group": "Immm", "property": "optical response and colour of a metal", "method": {"name": "r²SCAN+rVV10", "program": "dft", "known_error": "In our tests on 21 metals, its reflectance near 633 nm missed the measured one by 4 percentage points in the median, but by 19 to 28 in copper, TiN and AuAl₂, and in an earlier test by 38 in VN."}, "notes": ["The spectrum is that of independent particles, without local fields or spin–orbit coupling. The free electrons' damping isn't calculated, but taken as 0.1 eV. The transitions between bands are smeared by 0.1 eV, and their lifetimes, which would smooth peaks and dips, are left out.", "A reflectance is a flat surface's at normal incidence, and the colour is that of its mirror reflection in daylight. They and ε are means over polarisations. The film is free-standing and has that mean ε, and the sunlight is AM1.5G. The sphere is far smaller than the wavelength, and a value for a range is a mean over photon energy.", "The lowest plasmon is taken as the first energy at which ε₁ rises through zero with an ε₂ under 2, or under 5 if that zero is sharp. The strongest peak of energy loss can lie far higher. Over 8 eV ε₁ often grazes zero, so the plasmon can be many eV wide, and another zero could have counted. Its energy hasn't been tested against measurement."], "structure": {"cell": {"a": 4.195, "b": 5.914, "c": 12.518}, "sites": [["Y", "2a", 0, 0, 0], ["Y", "4i", 0, 0, 0.33], ["Sn", "2d", 0.5, 0, 0.5], ["Se", "4j", 0.5, 0, 0.1659]], "relaxed_in": "r²SCAN+rVV10", "starting_structure": "a calculated one from the Alexandria database"}, "values": {"unscreened_plasma_energy_of_free_electrons_eV": 3.86, "least_unscreened_plasma_energy_over_polarisations_eV": 3.69, "polarisation_of_plasmon_and_onset": "along b", "lowest_plasmon_eV": 15.82, "interband_onset_eV": null, "reflectance_percent": {"450 nm": 37, "550 nm": 35, "633 nm": 34, "650 nm": 33}, "permittivity_at_633_nm": {"ε1": 6.2, "ε2": 8.7}, "interband_ε2": {"0.5 eV": 9.9, "0.75 eV": 7.1, "1 eV": 5.1, "1.25 eV": 5.1, "1.5 eV": 6.8, "2 eV": 8.7, "3 eV": 8.9, "5 eV": 6.8}, "colour_CIELAB": {"L*": 65, "a*": 0, "b*": -2, "C*": 2}, "sunlight_absorbed_by_an_opaque_piece_percent": 60, "daylight_through_a_10_nm_film_percent": 42, "width_of_hyperbolic_range_eV": 0.0, "absorption_of_a_small_sphere_in_water_um2_per_um3": {"400 to 700 nm": 16, "700 to 1350 nm": 12}, "mean_interband_ε2_from_800_to_2500_nm": 6.4}, "ground_state": {"method": "r²SCAN+rVV10", "program": "dft", "energy_above_hull_meV_per_atom": 0, "magnetic_order": "none"}, "notes_on_the_results": {"notes": ["The free electrons' plasma energy is 3.86 eV (3.8 along a, 4.1 along b and 3.7 along c). The plasmon is given for light polarised along b, where the crystal conducts best. That polarisation's ε₁ first rises through zero at 1.20 eV, but with an ε₂ of 4.1 that is too damped to count as a plasmon. With such a loss a zero counts only if its width is under a fifth of its energy, and this one's width is 0.32 eV. The lowest zero that is sharp, or has little loss, is the plasmon at 15.82 eV.", "Up to 8 eV, the mean ε₂ of the transitions between bands has a local peak of 9.8 at 2.7 eV. For light polarised along b, the ε₂ of the transitions between bands is already over 1 at 0.3 eV, the lowest energy that is looked at, so no onset is given. A clear window, in which it stays under 1 just above the plasmon, is looked for only where the plasmon lies under 5 eV.", "At 633 nm, depending on the polarisation, it reflects 30% along a, 34% along b and 36% along c, a contrast of 7 points by the unrounded values.", "Between 0.5 and 5 eV, a small sphere of it in water absorbs with its most prominent peak at 1.08 eV, where its cross-section for each volume is 19 μm² per μm³ and ε is −3.3 + 4.9i for the polarisation that absorbs most. By 5 eV that cross-section has risen further, to 52. The sphere's plasmon needs ε₁ near −3.5 and a small ε₂.", "From 6.84 eV to 7.07 eV, ε₁ is negative for one polarisation and positive for another, and that is the widest of several such stretches. But to count as hyperbolic it has to be larger in size than ε₂ in both, and no such range is 0.05 eV wide. Within that stretch it comes nearest at 6.87 eV, where ε is 0.17 + 6.5i along a, −0.21 + 6.5i along b and 0.07 + 6.6i along c."]}, "run_times": {"this_property": ["r²SCAN+rVV10 single point with independent-particle optics (6 atoms, 432 k-points, 100 bands, k·p interpolation between the k-points): 81 s on 4 vCPUs (AMD EPYC)."]}}